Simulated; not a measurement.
{"formula": "Y4AgGa3", "space_group": "P4/mmm", "property": "electric field gradients and quadrupole couplings", "method": {"name": "r²SCAN", "program": "dft", "known_error": "In our tests on 74 crystals, 83 quadrupole couplings of various elements lay typically 10% from the measured ones, and within 25% four times in five, though small ones can be far off."}, "notes": ["The gradients are for atoms at rest. Vzz is the tensor's principal value of largest size. A coupling is the size of eQVzz/h, for the isotope's tabulated quadrupole moment Q (Stone, IAEA, INDC(NDS)-0833, 2021). A site's number counts its element's sites in the structure's order."], "caution": "Some of these results are doubtful; see the notes after them.", "structure": {"cell": {"a": 5.047, "c": 7.248}, "sites": [["Y", "4i", 0, 0.5, 0.2524], ["Ag", "1a", 0, 0, 0], ["Ga", "1b", 0, 0, 0.5], ["Ga", "1c", 0.5, 0.5, 0], ["Ga", "1d", 0.5, 0.5, 0.5]], "relaxed_in": "r²SCAN", "starting_structure": "a calculated one from the Alexandria database"}, "values": {"sites": {"Y": {"Vzz_1e21_V_per_m2": -0.47, "asymmetry": 0.56}, "Ag": {"Vzz_1e21_V_per_m2": -0.27, "asymmetry": 0.0}, "Ga1": {"Vzz_1e21_V_per_m2": -4.18, "asymmetry": 0.0, "Vzz_axis": "along c", "isotope": "69Ga", "quadrupole_coupling_size_MHz": 17.3, "highest_NQR_line_MHz": 8.65}, "Ga2": {"Vzz_1e21_V_per_m2": 2.91, "asymmetry": 0.0, "Vzz_axis": "along c", "isotope": "69Ga", "quadrupole_coupling_size_MHz": 12.0, "highest_NQR_line_MHz": 6.01}, "Ga3": {"Vzz_1e21_V_per_m2": -1.57, "asymmetry": 0.0, "Vzz_axis": "along c", "isotope": "69Ga", "quadrupole_coupling_size_MHz": 6.51, "highest_NQR_line_MHz": 3.25}}}, "ground_state": {"method": "r²SCAN", "program": "dft", "energy_above_hull_meV_per_atom": 69, "magnetic_order": "none"}, "notes_on_the_results": {"notes": ["By Löwdin's projections, Ga1's p orbital along the axis of Vzz holds 0.97 electrons, and the two across it 0.77 each on average; Ga2's p orbital along the axis of Vzz holds 0.77 electrons, and the two across it 0.93 each on average; Ga3's p orbital along the axis of Vzz holds 0.81 electrons, and the two across it 0.78 each on average. These counts move charge from anions to cations, so they compare only between sites with like neighbours, and to about 0.03 electron. In our tests an imbalance of under 0.2 electron followed the gradient poorly.", "At Y and Ag, a coarser mesh of k-points may change the gradient by up to a quarter, or by 0.04 × 10²¹ V/m² where it is small."]}, "run_times": {"this_property": ["r²SCAN single point with electric field gradients (8 atoms, 2,048 k-points): 14 s on 16 vCPUs (AMD EPYC).", "r²SCAN single point with electric field gradients (8 atoms, 972 k-points): 21 s on 4 vCPUs (AMD EPYC).", "r²SCAN single point (8 atoms, 490 k-points): 15 s on 4 vCPUs (AMD EPYC).", "Together these used 6.1 vCPU-minutes."]}}